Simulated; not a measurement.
{"material": "A free film of α (corundum, R-3c) Al2O3 with (0001) faces, 7 layers of cations thick, in a 2×2 cell, at its crystal's own lattice, bare, doped with 1 × (2 Mg for Al and 1 O vacancy) in the cell", "series": ["A free film of α (corundum, R-3c) Al2O3 with (0001) faces, 7 layers of cations thick, in a 2×2 cell, at its crystal's own lattice, bare, doped with 1 × (a dopant's neutral group) in the cell. What changes is the dopant."], "method": "Plane-wave PAW DFT in VASP 6.6.1, with static nuclei and a 600 eV cutoff, on a neutral periodic film of Al54Mg2O83 with 14 Å of vacuum and a dipole correction. It was cut from the crystal's r²SCAN+rVV10 structure (indexed on a cell of 4.750, 4.750 and 12.963 Å at 90.0°, 90.0° and 120.0°), with a face of 9.499 × 9.499 Å at 60.0°. Energies are on a 1×2 k-mesh that is shifted off Γ. Levels are on a 2×2 one with Γ, which can miss a band's edge, and so are HSE06's energies, as differences from r²SCAN+rVV10's. One-shot HSE06 is HSE06's energy and levels on r²SCAN+rVV10's orbitals, without self-consistency. There is no vibrational energy, substrate or electrode. The cell has 56 cation sites, 8 in each layer, so the dopants aren't dilute. At each depth the learned potential PET-MAD, with an electrostatic term of ours, searched their sites and surroundings, from the undoped film's r²SCAN+rVV10 structure. The dopants stay in the named layers of cations, or for an anion beside them, and anything that only balances their charge may lie about a layer further. The middle is only 3 layers under a face's, so it isn't the bulk. r²SCAN+rVV10 relaxed the lowest few, with every atom free and steps from PET-MAD, and the other functionals' values are single points on the lowest that keeps the phase, or failing that the lowest. For the solution energy the undoped film takes up 2 cations of rock-salt MgO and gives off 2 cations of corundum. By our own mark, a doped film keeps its phase if the bonds of the half of its cations that lie furthest from the dopants are, as vectors, within 0.16 Å of the undoped film's on average.", "known_errors": ["r²SCAN+rVV10's segregation energies, against 4 estimated from annealed surfaces (Y in ZrO2 and Al2O3, Ca in MgO and Mg in Al2O3): 143% off on average (our mark is 50%), and 3 are too large in size; 4 of 4 have the right sign. This missed our marks. Their trends across dopants, and the solution energies, are unchecked.", "The crystals' ionisation energies in HSE06, one-shot or self-consistent, against 9 from photoemission on oxides and GaN: 7% off on average (our mark is 10%), and 3 are too large in size; the changes between them are 71% off (mark 50%), and 24 of 27 go the right way. This missed our marks.", "A search with twice the effort, from another seed, found a lower form, by over 0.05 eV a cell, in 3 of 35 of the dopants' depths that keep their phase. The largest gain was 1.05 eV a cell, or 70% of their mean solution energy.", "In PBEsol, Quantum ESPRESSO's energies for each area differ from VASP's by 1.1% on average, in 82 of our bare films.", "On average over the 27 of our bare Al2O3 films that had both, one-shot HSE06 differs from self-consistent HSE06 by 0.2% in the energy for each area, +0.06 eV (+0.8%) in the ionisation energy and -0.01 eV (-0.2%) in the gap.", "A dopant's own empty level may be further off. One-shot gaps are wider than self-consistent ones by 10% in TiO2, 32% in CeO2, and within 5% of them in our other compounds that had both.", "A doped film often has several nearly tied forms, and which is lowest can change the vacuum's step by 1 eV, or as much as its whole size."], "thickness_at_the_crystal's_density_nm": 1.51, "segregation_energy_eV_per_Mg": {"about": "The film's energy with the dopants there, over that with them in its middle.", "in the top layer": {"r²SCAN+rVV10": -0.543, "r²SCAN": -0.498, "PBEsol": -0.524, "LDA": -0.544, "one-shot HSE06": -0.454, "methods_agree_on_the_sign": "yes"}, "in the second layer": {"r²SCAN+rVV10": -0.104, "r²SCAN": -0.105, "PBEsol": -0.073, "LDA": -0.062, "one-shot HSE06": -0.089, "methods_agree_on_the_sign": "yes"}}, "about_the_edges": "Against the vacuum beside each face. The film's own edges are its last filled and first empty levels, wherever in the film they lie.", "the_undoped_film's_own_edges_eV": {"r²SCAN+rVV10": {"top": {"ionisation_energy": 6.64, "electron_affinity": 1.24}, "bottom": {"ionisation_energy": 6.65, "electron_affinity": 1.25}, "gap": 5.4}, "one-shot HSE06": {"top": {"ionisation_energy": 7.47, "electron_affinity": 1.19}, "bottom": {"ionisation_energy": 7.48, "electron_affinity": 1.2}, "gap": 6.28}}, "about_the_sites": "Coordinations are Hoppe's effective ones, with their weighted bond lengths, and charges are Bader's. A vacancy's place is the undoped film's O site that is left over when the others are paired with the doped film's anions. Those often move so that two or more sites share the vacancy, and another of them, a few Å away, could then as well have been given.", "with_the_dopants": {"in the top layer": {"search": "PET-MAD relaxed 811 starts, of which 0 left the phase, and r²SCAN+rVV10 relaxed 3. Of PET-MAD's starts, 1 came from the forms that like dopants or hosts take. The others ended +0.02 and +0.09 eV from this one.", "r²SCAN+rVV10_change_in_the_bonds_far_from_them_A": 0.0, "that_change_in_each_layer_from_the_top_A": [0.31, 0.12, 0.03, 0.01, 0.0, 0.0, 0.0], "solution_energy_eV_per_Mg": {"r²SCAN+rVV10": 1.099, "r²SCAN": 1.094, "PBEsol": 1.023, "LDA": 1.005, "one-shot HSE06": 1.087, "methods_agree_on_the_sign": "yes"}, "change_from_the_undoped_film_in_the_top's_vacuum_over_the_bottom's_eV": {"r²SCAN+rVV10": -1.18, "r²SCAN": -1.19, "PBEsol": -1.15, "LDA": -1.14}, "the_film's_own_edges_eV": {"r²SCAN+rVV10": {"top": {"ionisation_energy": 4.65, "electron_affinity": 1.26}, "bottom": {"ionisation_energy": 5.84, "electron_affinity": 2.46}, "gap": 3.39}, "one-shot HSE06": {"top": {"ionisation_energy": 5.51, "electron_affinity": 1.27}, "bottom": {"ionisation_energy": 6.7, "electron_affinity": 2.46}, "gap": 4.24}}, "r²SCAN+rVV10_sites": [{"what": "Mg", "depth_under_the_top_layer_A": -1.2, "coordination": 2.9, "bond_A": 1.845, "bader_charge_e": 1.66}, {"what": "Mg", "depth_under_the_top_layer_A": -0.71, "distances_to_those_before_A": [3.64], "coordination": 3.0, "bond_A": 1.842, "bader_charge_e": 1.66}, {"what": "O vacancy", "depth_under_the_top_layer_A": -0.27, "distances_to_those_before_A": [2.94, 3.13]}]}, "in the second layer": {"search": "PET-MAD relaxed 950 starts, of which 0 left the phase, and r²SCAN+rVV10 relaxed 3. Of PET-MAD's starts, 2 came from the forms that like dopants or hosts take. The others ended +0.00 and +0.07 eV from this one.", "r²SCAN+rVV10_change_in_the_bonds_far_from_them_A": 0.01, "that_change_in_each_layer_from_the_top_A": [0.22, 0.22, 0.13, 0.03, 0.01, 0.0, 0.0], "solution_energy_eV_per_Mg": {"r²SCAN+rVV10": 1.539, "r²SCAN": 1.487, "PBEsol": 1.474, "LDA": 1.487, "one-shot HSE06": 1.451, "methods_agree_on_the_sign": "yes"}, "change_from_the_undoped_film_in_the_top's_vacuum_over_the_bottom's_eV": {"r²SCAN+rVV10": -0.11, "r²SCAN": -0.1, "PBEsol": -0.1, "LDA": -0.1}, "the_film's_own_edges_eV": {"r²SCAN+rVV10": {"top": {"ionisation_energy": 6.54, "electron_affinity": 2.1}, "bottom": {"ionisation_energy": 6.65, "electron_affinity": 2.22}, "gap": 4.43}, "one-shot HSE06": {"top": {"ionisation_energy": 7.37, "electron_affinity": 1.88}, "bottom": {"ionisation_energy": 7.48, "electron_affinity": 1.99}, "gap": 5.49}}, "r²SCAN+rVV10_sites": [{"what": "Mg", "depth_under_the_top_layer_A": 2.69, "coordination": 4.9, "bond_A": 1.963, "bader_charge_e": 1.65}, {"what": "Mg", "depth_under_the_top_layer_A": 2.59, "distances_to_those_before_A": [4.7], "coordination": 5.8, "bond_A": 2.015, "bader_charge_e": 1.66}, {"what": "O vacancy", "depth_under_the_top_layer_A": 1.79, "distances_to_those_before_A": [1.99, 4.14]}]}, "in the middle": {"search": "PET-MAD relaxed 810 starts, of which 0 left the phase, and r²SCAN+rVV10 relaxed 3. Of PET-MAD's starts, 1 came from the forms that like dopants or hosts take. The others ended +0.28 and +0.32 eV from this one.", "r²SCAN+rVV10_change_in_the_bonds_far_from_them_A": 0.01, "that_change_in_each_layer_from_the_top_A": [0.01, 0.02, 0.11, 0.17, 0.11, 0.02, 0.01], "solution_energy_eV_per_Mg": {"r²SCAN+rVV10": 1.643, "r²SCAN": 1.592, "PBEsol": 1.547, "LDA": 1.549, "one-shot HSE06": 1.541, "methods_agree_on_the_sign": "yes"}, "change_from_the_undoped_film_in_the_top's_vacuum_over_the_bottom's_eV": {"r²SCAN+rVV10": 0.0, "r²SCAN": 0.0, "PBEsol": 0.0, "LDA": 0.0}, "the_film's_own_edges_eV": {"r²SCAN+rVV10": {"top": {"ionisation_energy": 6.66, "electron_affinity": 2.47}, "bottom": {"ionisation_energy": 6.67, "electron_affinity": 2.48}, "gap": 4.19}, "one-shot HSE06": {"top": {"ionisation_energy": 7.49, "electron_affinity": 2.19}, "bottom": {"ionisation_energy": 7.5, "electron_affinity": 2.2}, "gap": 5.3}}, "r²SCAN+rVV10_sites": [{"what": "Mg", "depth_under_the_top_layer_A": 7.0, "coordination": 4.8, "bond_A": 1.965, "bader_charge_e": 1.65}, {"what": "Mg", "depth_under_the_top_layer_A": 5.27, "distances_to_those_before_A": [3.44], "coordination": 4.8, "bond_A": 1.965, "bader_charge_e": 1.65}, {"what": "O vacancy", "depth_under_the_top_layer_A": 6.14, "distances_to_those_before_A": [1.99, 1.99]}]}}, "r²SCAN+rVV10_structure_with_the_dopants_in_the_top_layer": {"cell_A": [[9.499, 0.0, 0.0], [4.75, 8.227, 0.0], [0.0, 0.0, 28.1]], "fractional_positions": {"Mg": "0.9499 0.2141 0.7501; 0.3305 0.8342 0.7329", "O": "0.1381 0.0275 0.7213; 0.3282 0.1541 0.7184; 0.0109 0.8260 0.7173; 0.8232 0.1537 0.7173; 0.5104 0.3302 0.7168; 0.6555 0.0096 0.7166; 0.3351 0.6455 0.7164; 0.0140 0.3332 0.7162; 0.1571 0.5117 0.7159; 0.8226 0.6561 0.7152; 0.5249 0.8131 0.7135; 0.6531 0.3492 0.6421; 0.1549 0.8454 0.6414; 0.4960 0.1592 0.6411; 0.3423 0.0013 0.6410; 0.5055 0.6491 0.6404; 0.9968 0.6580 0.6402; 0.8431 0.0002 0.6398; 0.0005 0.1533 0.6397; 0.8398 0.5040 0.6396; 0.1541 0.3455 0.6395; 0.3395 0.5014 0.6379; 0.6552 0.8511 0.6375; 0.4862 0.8347 0.5634; 0.8321 0.1821 0.5632; 0.3335 0.6816 0.5630; 0.9855 0.3353 0.5629; 0.1801 0.9871 0.5629; 0.6797 0.4874 0.5625; 0.3338 0.1808 0.5624; 0.9867 0.8361 0.5624; 0.4865 0.3342 0.5623; 0.8343 0.6814 0.5621; 0.1789 0.4874 0.5620; 0.6792 0.9886 0.5618; 0.0132 0.1682 0.4861; 0.5131 0.6686 0.4860; 0.3194 0.0152 0.4860; 0.1668 0.8212 0.4859; 0.8193 0.5153 0.4858; 0.6667 0.3213 0.4858; 0.3197 0.5154 0.4858; 0.1661 0.3211 0.4857; 0.6659 0.8215 0.4856; 0.0134 0.6686 0.4855; 0.8197 0.0154 0.4855; 0.5133 0.1685 0.4854; 0.1534 0.0012 0.4090; 0.6533 0.5012 0.4090; 0.9990 0.3488 0.4090; 0.3469 0.6555 0.4089; 0.1535 0.5010 0.4089; 0.8468 0.6554 0.4089; 0.3467 0.1553 0.4089; 0.4990 0.8488 0.4089; 0.9993 0.8488 0.4089; 0.8469 0.1555 0.4089; 0.4992 0.3489 0.4089; 0.6535 0.0010 0.4089; 0.1775 0.8355 0.3315; 0.8334 0.4906 0.3314; 0.3334 0.9906 0.3314; 0.6775 0.3355 0.3314; 0.9886 0.6795 0.3314; 0.4886 0.1795 0.3314; 0.1775 0.3354 0.3314; 0.3334 0.4906 0.3314; 0.8334 0.9906 0.3314; 0.9886 0.1795 0.3314; 0.4886 0.6795 0.3314; 0.6775 0.8354 0.3314; 0.0047 0.8226 0.2551; 0.5047 0.3226 0.2551; 0.3205 0.6764 0.2551; 0.0047 0.3226 0.2551; 0.1744 0.0068 0.2551; 0.8205 0.1764 0.2551; 0.6744 0.5068 0.2551; 0.1744 0.5068 0.2551; 0.5047 0.8226 0.2551; 0.3205 0.1764 0.2551; 0.6743 0.0068 0.2551; 0.8205 0.6764 0.2551", "Al": "0.3310 0.3312 0.7201; 0.8307 0.8302 0.7199; 0.4961 0.9964 0.6863; 0.9965 0.4984 0.6855; 0.9946 0.0002 0.6849; 0.4847 0.4974 0.6808; 0.6679 0.1663 0.6783; 0.1660 0.6677 0.6775; 0.1607 0.1699 0.6764; 0.6665 0.6807 0.6689; 0.8330 0.3331 0.6110; 0.3318 0.8347 0.6106; 0.3314 0.3330 0.6082; 0.8355 0.8358 0.6075; 0.0000 0.0025 0.5931; 0.4995 0.0032 0.5929; 0.9996 0.5017 0.5928; 0.5005 0.5001 0.5909; 0.1656 0.1681 0.5332; 0.6663 0.6685 0.5329; 0.1664 0.6682 0.5328; 0.6670 0.1679 0.5326; 0.8332 0.3352 0.5161; 0.3329 0.8354 0.5160; 0.3328 0.3348 0.5149; 0.8327 0.8353 0.5148; 0.0002 0.0017 0.4562; 0.5001 0.5018 0.4562; 0.9995 0.5017 0.4561; 0.4993 0.0018 0.4561; 0.1663 0.1685 0.4387; 0.6664 0.6685 0.4386; 0.1666 0.6685 0.4385; 0.6665 0.1685 0.4384; 0.3331 0.8352 0.3786; 0.8331 0.3352 0.3786; 0.3331 0.3350 0.3786; 0.8332 0.8351 0.3786; 0.9998 0.0019 0.3628; 0.9999 0.5018 0.3628; 0.4997 0.5019 0.3628; 0.4999 0.0017 0.3628; 0.1665 0.6686 0.2957; 0.1665 0.1686 0.2956; 0.6665 0.1686 0.2956; 0.6665 0.6686 0.2956; 0.8332 0.3352 0.2863; 0.3332 0.8352 0.2863; 0.3332 0.3352 0.2862; 0.8332 0.8352 0.2862; 0.9999 0.0020 0.2499; 0.4999 0.5020 0.2499; 0.9999 0.5019 0.2499; 0.4999 0.0019 0.2499"}}, "run_times": ["a crystal's r²SCAN+rVV10 relaxation in VASP, with steps from PET-MAD, 2 runs (2 to 10 atoms): 75 to 409 s each on 8 vCPUs (AMD EPYC).", "a search of the faces with the learned potential PET-MAD, 4 runs (35 to 140 atoms): 100 to 651 s each on 16 vCPUs (AMD EPYC, Intel Xeon).", "a film's r²SCAN+rVV10 relaxation in VASP, with steps from PET-MAD (35 atoms): 553 s on 16 vCPUs (Intel Xeon).", "a film's r²SCAN+rVV10 relaxation in VASP, with steps from PET-MAD, 11 runs (139 to 140 atoms): 979 to 2,142 s each on 32 vCPUs (AMD EPYC, Intel Xeon).", "a search of the dopants' sites with the learned potential PET-MAD, 12 runs (139 atoms): 269 to 963 s each on 32 vCPUs (AMD EPYC, Intel Xeon).", "a search of the dopants' sites with the learned potential PET-MAD, 4 runs (139 atoms): 36 to 69 s each on 8 vCPUs (AMD EPYC, Intel Xeon).", "a film's single points in VASP, in r²SCAN+rVV10, r²SCAN, PBEsol and the LDA, with Bader's charges by critic2, 4 runs (139 to 140 atoms): 1,893 to 3,840 s each on 32 vCPUs (AMD EPYC, Intel Xeon).", "a film's one-shot HSE06 single point in VASP, after one in r²SCAN+rVV10, 4 runs (139 to 140 atoms): 1,886 to 4,261 s each on 32 vCPUs (AMD EPYC, Intel Xeon).", "a crystal's single points in VASP, in r²SCAN+rVV10, r²SCAN, PBEsol and the LDA, with Bader's charges by critic2 (40 atoms): 531 s on 16 vCPUs (AMD EPYC).", "a crystal's one-shot HSE06 single point in VASP, after one in r²SCAN+rVV10 (40 atoms): 470 s on 32 vCPUs (AMD EPYC).", "a crystal's single points in VASP, in r²SCAN+rVV10, r²SCAN, PBEsol and the LDA, with Bader's charges by critic2, 2 runs (2 to 10 atoms): 68 to 185 s each on 8 vCPUs (AMD EPYC).", "a crystal's one-shot HSE06 single point in VASP, after one in r²SCAN+rVV10, 2 runs (2 to 10 atoms): 33 to 212 s each on 8 vCPUs (AMD EPYC)."]}